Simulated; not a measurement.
{"formula": "NaLi2US4", "space_group": "I-4m2", "property": "relaxed structure and formation energy", "method": {"name": "r²SCAN", "program": "dft", "known_error": "On compounds of Pa to Cm in our tests, with or without rVV10, it missed over 50 measured formation enthalpies by 0.07 to 0.08 eV per atom and 147 volumes by 2.2% on average. Its competing phases and elements may have used any of our builds. Put on one zero, their energies agreed within 0.13 meV per atom in nine of ten, but about one magnetic run in fifty ended in another state."}, "notes": ["A learned potential took the relaxation's first steps, and DFT finished it. No distortion of lower symmetry was looked for, except any that an order of spins or orbitals brings, so the crystal may be unstable against one.", "The values with spin–orbit coupling rest on a further run, with no atom moved and the spins started along c. All the others leave it out. With Pa to Cm we haven't tested the coupling's effect on the formation energy against measurement, and it can differ much between functionals and between programs.", "The hull is built from a list of measured and predicted phases of these elements, in the same method. Most of those were relaxed by a learned potential and then loosely by DFT, which in a few left the potential's cell as it was.", "In our tests the cohesive energies of Th to Cm missed by up to 1 eV per atom.", "A label such as Li1 counts that element's sites, in the structure's order.", "The formation energy is relative to bcc Na, bcc Li, α-U and orthorhombic S₈.", "Our list of phases has no other structure of this formula, so none was compared.", "A partly filled 5f shell has several states in r²SCAN, and a calculation can end in one that is up to 0.1 eV per atom above the lowest, with another gap and another ranking of the magnetic orders.", "The moments on uranium are the spins alone, without the orbital moment, which opposes the spin and is usually as large or larger. The real moments on uranium, and their order, may be quite different, or they may vanish.", "Uranium has no stable isotope, so this crystal is radioactive.", "Its gap is called direct or indirect in the zone of the magnetic cell, which is twice as large as the crystal's primitive cell and folds its bands. r²SCAN puts the filled 5f levels of uranium too high and the empty ones too low, so the real gap may be much wider than r²SCAN's.", "With spin–orbit coupling a gap in r²SCAN is usually too narrow, so it needn't be nearer the real one than the gap without.", "r²SCAN can choose the wrong magnetic order, or give one to a crystal that really has none."], "values": {"formation_energy_eV_per_atom": -1.554, "energy_above_hull_meV_per_atom": 42, "cohesive_energy_eV_per_atom": 4.24, "band_gap_eV": 1.14, "gap_is_direct": true, "least_direct_gap_eV": 1.14, "density_g_per_cm3": 4.19, "volume_Å3_per_atom": 19.97, "magnetic_order": "antiferromagnetic", "kind_of_order_is_decided_in_this_method": true, "net_moment_μB_per_formula_unit": 0.0, "formation_energy_with_spin_orbit_eV_per_atom": -1.563, "band_gap_with_spin_orbit_eV": 0.78, "dimensions_of_bonding": 3, "is_polar": false, "nearest_neighbours_Å": {"U–S": 2.5, "Li–S": 2.63, "Na–S": 2.72}, "neighbours": {"Na": "6 S (4 at 2.72 and 2 at 2.81 Å) [NaS₆ octahedron, angles 85 to 95°]", "Li1": "6 S (2 at 2.63 and 4 at 2.72 Å) [LiS₆ octahedron, angles 85 to 95°]", "Li2": "6 S (4 at 2.71 and 2 at 2.95 Å) [LiS₆ octahedron]", "U": "6 S (2 at 2.50 and 4 at 2.71 Å) [US₆ octahedron]", "S1": "3 Li (1 at 2.63 and 2 at 2.71 Å), 2 U at 2.71 Å and 1 Na at 2.81 Å", "S2": "1 U at 2.50 Å, 2 Na at 2.72 Å and 3 Li (2 at 2.72 and 1 at 2.95 Å)"}, "shortest_distances_of_other_pairs_Å": {"Na–Li": 3.83, "Li–U": 3.83, "Na–U": 3.84, "Li–Li": 3.84}, "lowest_mixture_of_other_formulas": [{"formula": "Li3US4", "space_group": "P2/c", "share_of_atoms": 0.667, "formation_energy_eV_per_atom": -1.596, "structure_is_by_analogy": true}, {"formula": "Na3US4", "space_group": "P2/c", "share_of_atoms": 0.333, "formation_energy_eV_per_atom": -1.597, "structure_is_from": "Alexandria"}], "energy_above_that_mixture_meV_per_atom": 42}, "structure": {"cell": {"a": 5.416, "c": 10.893}, "sites": [["Na", "2a", 0, 0, 0], ["Li", "2b", 0, 0, 0.5], ["Li", "2c", 0, 0.5, 0.25], ["U", "2d", 0, 0.5, 0.75], ["S", "4e", 0, 0, 0.2583], ["S", "4f", 0, 0.5, 0.5204]], "relaxed_in": "r²SCAN", "before_relaxation": {"source": "a calculated one from the Alexandria database", "space_group": "I-4m2", "cell": {"a": 5.419, "c": 10.983}, "sites": [["Na", "2a", 0, 0, 0], ["Li", "2b", 0, 0, 0.5], ["Li", "2c", 0, 0.5, 0.25], ["U", "2d", 0, 0.5, 0.75], ["S", "4e", 0, 0, 0.2591], ["S", "4f", 0, 0.5, 0.5217]]}}, "notes_on_the_results": {"notes": ["Through its 6 S, Na shares edges with 8 Li and 4 U, and corners with 4 Na (Na–S–Na 171°) and 2 Li. Through its 6 S, Li1 shares edges with 4 Na, 4 Li and 4 U, and corners with 2 Na and 4 Li (Li–S–Li 171°). Through its 6 S, Li2 shares edges with 4 Na, 4 Li and 4 U, and corners with 4 Li (Li–S–Li 176°) and 2 U. Through its 6 S, U shares edges with 4 Na and 8 Li, and corners with 2 Li and 4 U (U–S–U 176°)."]}, "run_times": {"relaxation_and_ground_state": ["The learned potential PET-OMat, first guess at the structure, which DFT may not use (8 atoms): 7 s on 4 vCPUs (Intel Xeon).", "r²SCAN single point, 7 runs: from 10 s (8 atoms, 75 k-points, light settings) to 54 s (8 atoms, 256 k-points, spin-polarised) on 4 vCPUs (Intel Xeon), summing to 3.7 min.", "r²SCAN relaxation (8 atoms, 147 k-points, spin-polarised, 6 steps): 1.7 min on 4 vCPUs (Intel Xeon).", "r²SCAN single point (16 atoms, 64 k-points, spin-polarised, light settings): 28 s on 4 vCPUs (Intel Xeon).", "r²SCAN single point, 2 runs (16 atoms, spin-polarised): 7 s (128 k-points) and 18 s (64 k-points, light settings) on 16 vCPUs.", "r²SCAN single point with band energies, 2 runs (16 atoms, 128 k-points, spin-polarised): 11 s (bands at 53 k-points) and 29 s (bands at 21 k-points) on 16 vCPUs.", "r²SCAN single point with band energies (16 atoms, 3×3×3 k-mesh, bands at 10 k-points, spin-polarised): 30 s on 4 vCPUs (Intel Xeon).", "r²SCAN+SOC single point with band energies, 2 runs (16 atoms, 3×3×3 k-mesh): 9 s (with a search for the band edges over many further k-points) and 23 s (bands at 10 k-points) on 16 vCPUs.", "Together these used 52 vCPU-minutes."]}}